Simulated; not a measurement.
{"formula": "Ba8Pt3Ag2", "space_group": "C2/m", "property": "relaxed structure and formation energy", "method": {"name": "r²SCAN", "program": "our DFT code", "known_error": "On alloys and other crystals with few anions or none in our tests, it missed measured formation enthalpies by 0.05 eV per atom and volumes by 1.5% on average. Its competing phases and elements may have used any of our builds. Put on one zero, their energies agreed within 0.13 meV per atom in nine of ten, but about one magnetic run in fifty ended in another state."}, "notes": ["A learned potential took the relaxation's first steps, and DFT finished it. No distortion of lower symmetry was looked for, except any that an order of spins or orbitals brings, so the crystal may be unstable against one.", "The values with spin–orbit coupling rest on a further run, with no atom moved. All the others leave it out. In our tests on six compounds, our DFT code and VASP differed by 0.01 eV per atom on average in the coupling's effect on the formation energy.", "The hull is built from a list of measured and predicted phases of these elements, in the same method. Most of those were relaxed by a learned potential and then loosely by DFT, which in a few left the potential's cell as it was.", "In our tests the cohesive energies of 22 transition metals missed by 0.4 eV per atom on average, and a compound carries its elements' errors in proportion.", "The states at the Fermi level are averaged over about 0.1 eV.", "A label such as Ba1 counts that element's sites, in the structure's order.", "The formation energy is relative to bcc Ba, fcc Pt and fcc Ag.", "Our list of phases has no other structure of this formula, so none was compared."], "values": {"formation_energy_eV_per_atom": -0.539, "energy_above_hull_meV_per_atom": 44, "cohesive_energy_eV_per_atom": 3.54, "band_gap_eV": 0.0, "states_at_fermi_level_per_eV_per_atom": 0.52, "unenhanced_sommerfeld_coefficient_mJ_per_K2_per_mol_of_atoms": 1.23, "density_g_per_cm3": 5.57, "volume_Å3_per_atom": 43.53, "magnetic_order": "none", "formation_energy_with_spin_orbit_eV_per_atom": -0.504, "band_gap_with_spin_orbit_eV": 0.0, "states_at_fermi_level_with_spin_orbit_per_eV_per_atom": 0.52, "dimensions_of_bonding": 3, "is_polar": false, "nearest_neighbours_Å": {"Ba–Pt": 3.12, "Ba–Ag": 3.38}, "neighbours": {"Ba1": "3 Pt (1 at 3.12 and 2 at 3.19 Å) and 1 Ag at 3.46 Å", "Ba2": "2 Pt at 3.12 Å (95° apart) and 1 Ag at 3.43 Å", "Ba3": "2 Pt at 3.15 and 3.16 Å and 2 Ag at 3.38 and 3.40 Å", "Pt1": "6 Ba (2 at 3.12 and 4 at 3.15 Å) [octahedron, angles 87 to 93°]", "Pt2": "6 Ba (2 at 3.12, 2 at 3.16 and 2 at 3.19 Å) [octahedron, angles 85 to 95°]", "Ag": "6 Ba at 3.38 to 3.46 Å"}, "shortest_distances_of_other_pairs_Å": {"Pt–Ag": 3.93}, "lowest_mixture_of_other_formulas": [{"formula": "Ba2Pt", "space_group": "R-3m", "share_of_atoms": 0.692, "formation_energy_eV_per_atom": -0.723, "structure_is_from": "Alexandria"}, {"formula": "BaAg", "space_group": "Pnma", "share_of_atoms": 0.308, "formation_energy_eV_per_atom": -0.267, "structure_is_from": "the Materials Project"}], "energy_above_that_mixture_meV_per_atom": 44}, "structure": {"cell": {"a": 15.328, "b": 9.285, "c": 7.952, "beta": 90.19}, "sites": [["Ba", "4i", 0.1099, 0, 0.3305], ["Ba", "4i", 0.3856, 0, 0.6478], ["Ba", "8j", 0.1155, 0.239, 0.829], ["Pt", "2a", 0, 0, 0], ["Pt", "4h", 0, 0.2529, 0.5], ["Ag", "4i", 0.2567, 0, 0.0001]], "relaxed_in": "r²SCAN", "before_relaxation": {"source": "a calculated one from the Alexandria database", "space_group": "C2/m", "cell": {"a": 15.383, "b": 9.346, "c": 8.036, "beta": 90.11}, "sites": [["Ba", "4i", 0.1111, 0, 0.3316], ["Ba", "4i", 0.3837, 0, 0.6478], ["Ba", "8j", 0.1149, 0.2405, 0.8288], ["Pt", "2a", 0, 0, 0], ["Pt", "4h", 0, 0.2533, 0.5], ["Ag", "4i", 0.2556, 0, 0]]}}, "notes_on_the_results": {"notes": ["No lower state came from starting with parallel spins."]}, "run_times": {"relaxation_and_ground_state": ["The learned potential PET-MAD, first guess at the structure, which DFT may not use (13 atoms): 15 s on 4 vCPUs (Intel Xeon).", "Our DFT code, r²SCAN single point, 2 runs (13 atoms): 16 s (72 k-points, light settings) and 57 s (18 k-points, spin-polarised) on 4 vCPUs (Intel Xeon).", "Our DFT code, r²SCAN single point, 2 runs (13 atoms, 72 k-points, spin-polarised, light settings): 9 to 10 s each on 16 vCPUs (AMD EPYC).", "Our DFT code, r²SCAN relaxation, 2 runs (13 atoms): 10 s (160 k-points, 2 steps) and 18 s (72 k-points, 5 steps) on 16 vCPUs (AMD EPYC).", "Our DFT code, r²SCAN single point with band energies (13 atoms, 96 k-points, bands at 121 k-points): 26 s on 16 vCPUs (AMD EPYC).", "Our DFT code, r²SCAN single point with density of states (13 atoms, 36 k-points, 288-point k-mesh for the density of states): 38 s on 16 vCPUs (Intel Xeon).", "Our DFT code, r²SCAN+SOC single point with density of states (13 atoms, 36 k-points, 288-point k-mesh for the density of states): 78 s on 16 vCPUs (Intel Xeon).", "Together these used 56 vCPU-minutes."]}}